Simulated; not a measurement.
{"formula": "In5As3Se3", "space_group": "Pmm2", "property": "phonon spectrum", "method": {"name": "harmonic phonons by finite displacements in r²SCAN+rVV10", "program": "The DFT code for the forces and phonopy 4.13 for the dynamical matrices, with our own scripts for the force constants, their interpolation and the sums", "known_error": "In our tests of r²SCAN on insulators without moments, the highest optical frequency at Γ, without any longitudinal shift, was typically 1.3% from the measured one (91 crystals) and the entropy at 298 K 1.2% (62), with nine in ten within about 6 and 4%, but one soft polar mode was 30% too low. Those tests had phonopy's usual interpolation, and not this one, which hasn't been tested against measurement. It's least sure for the softest sound waves, which it can make too stiff or too soft, and so for the displacements, above all in layers, chains or molecules."}, "notes": ["The force constants are from frozen waves at 8 distinct wavevectors, on a superlattice that is at least 8 Å across.", "The LO–TO splitting is from Born charges and ε∞ found by perturbation theory with r²SCAN.", "The optical frequencies at Γ are without the shift of the longitudinal modes.", "On a superlattice under 10 Å across the displacements may be off by 5% or more, since it has few of the long waves on which they rest.", "The sums over the modes are given whether or not the crystal survives to each temperature, and leave out anharmonicity and thermal expansion.", "An instability between the calculated wavevectors could be missed, as could a weak one to a uniform strain.", "The Debye temperature is that of a Debye spectrum with the same mean frequency, and can lie far from the usual one, which rests on the sound waves.", "Wavevectors q are in the reciprocal axes of the conventional cell."], "caution": "The crystal's structure or ground state is in some doubt; see the notes after the results.", "structure": {"cell": {"a": 4.221, "b": 12.622, "c": 5.993}, "sites": [["In", "1a", 0, 0, 0], ["In", "2g", 0, 0.3454, 0.0093], ["In", "2h", 0.5, 0.1721, 0.5038], ["As", "1c", 0.5, 0, 0.2573], ["As", "2g", 0, 0.1735, 0.7608], ["Se", "1b", 0, 0.5, 0.7416], ["Se", "2h", 0.5, 0.351, 0.2812]], "relaxed_in": "r²SCAN+rVV10", "starting_structure": "a calculated one, made by putting other elements into a structure from the Materials Project or the Crystallography Open Database and relaxing it with the learned potential PET-OMat"}, "values": {"has_imaginary_modes": false, "highest_frequency_cm-1": 248, "optical_frequencies_at_gamma_cm-1": [30, 30, 42, 45, 51, 54, 54, 60, 78, 80, 88, 110, 142, 165, 167, 167, 170, 189, 194, 207, 213, 216, 219, 220, 222, 223, 227, 230, 236, 242], "highest_longitudinal_frequency_at_gamma_cm-1": 248, "frequencies_at_zone_boundary_cm-1": {"q = (0, 1/2, 0)": [10, 19, 23, 33, 35, 38, 47, 51, 52, 57, 65, 65, 79, 85, 112, 143, 164, 167, 167, 169, 192, 196, 211, 212, 215, 219, 220, 222, 227, 230, 232, 242, 248], "q = (0, 1/2, 1/2)": [27, 35, 38, 39, 40, 44, 46, 46, 47, 51, 62, 67, 76, 110, 117, 133, 160, 163, 167, 167, 201, 204, 215, 216, 219, 220, 220, 221, 222, 226, 228, 234, 239], "q = (0, 0, 1/2)": [28, 35, 38, 38, 40, 42, 43, 46, 47, 50, 61, 65, 75, 116, 122, 135, 158, 158, 167, 167, 199, 209, 214, 215, 216, 219, 220, 222, 226, 226, 230, 233, 238], "q = (1/2, 0, 1/2)": [37, 41, 42, 44, 54, 60, 61, 63, 76, 78, 79, 83, 83, 144, 146, 150, 162, 168, 173, 177, 186, 196, 204, 206, 216, 216, 219, 222, 223, 223, 231, 231, 234], "q = (1/2, 0, 0)": [44, 48, 50, 51, 55, 57, 59, 63, 68, 73, 74, 77, 79, 134, 136, 147, 167, 172, 181, 185, 190, 197, 207, 214, 215, 215, 215, 222, 222, 228, 228, 230, 231], "q = (1/2, 1/2, 1/2)": [44, 46, 48, 50, 54, 58, 62, 63, 69, 74, 78, 84, 84, 143, 144, 147, 164, 166, 173, 178, 188, 194, 203, 208, 212, 216, 219, 222, 223, 228, 231, 231, 232], "q = (1/2, 1/2, 0)": [48, 50, 50, 54, 55, 55, 59, 68, 69, 70, 75, 76, 76, 127, 134, 149, 167, 174, 182, 188, 192, 195, 207, 212, 214, 216, 218, 222, 222, 223, 231, 231, 231]}, "dispersion_cm-1": {"(ζ, 0, 0)": {"ζ = 0": [0, 0, 0, 30, 33, 42, 46, 51, 54, 54, 60, 78, 80, 88, 110, 142, 165, 167, 170, 180, 189, 194, 207, 213, 216, 220, 221, 223, 227, 230, 236, 237, 242], "ζ = 1/4*": [27, 35, 40, 48, 50, 52, 55, 56, 64, 69, 74, 77, 86, 98, 125, 148, 162, 165, 178, 185, 189, 191, 209, 209, 215, 221, 222, 222, 226, 227, 232, 234, 234], "ζ = 1/2": [44, 48, 50, 51, 55, 57, 59, 63, 68, 73, 74, 77, 79, 134, 136, 147, 167, 172, 181, 185, 190, 197, 207, 214, 215, 215, 215, 222, 222, 228, 228, 230, 231]}, "(0, ζ, 0)": {"ζ = 0": [0, 0, 0, 30, 30, 42, 45, 51, 54, 54, 60, 78, 80, 88, 110, 142, 165, 167, 167, 170, 192, 194, 209, 213, 216, 219, 220, 222, 227, 229, 236, 239, 248], "ζ = 1/4*": [7, 12, 24, 26, 32, 40, 46, 51, 53, 55, 62, 73, 80, 87, 111, 143, 165, 167, 167, 169, 192, 195, 210, 212, 216, 219, 220, 222, 227, 230, 234, 241, 248], "ζ = 1/2": [10, 19, 23, 33, 35, 38, 47, 51, 52, 57, 65, 65, 79, 85, 112, 143, 164, 167, 167, 169, 192, 196, 211, 212, 215, 219, 220, 222, 227, 230, 232, 242, 248]}, "(0, 0, ζ)": {"ζ = 0": [0, 0, 0, 30, 30, 42, 45, 51, 54, 54, 61, 78, 80, 90, 110, 143, 165, 167, 167, 170, 189, 196, 207, 214, 219, 220, 222, 223, 227, 230, 233, 241, 242], "ζ = 1/4*": [21, 26, 29, 32, 39, 42, 43, 44, 51, 52, 55, 70, 81, 99, 125, 144, 157, 161, 167, 167, 195, 205, 210, 213, 219, 221, 221, 222, 226, 227, 231, 237, 240], "ζ = 1/2": [28, 35, 38, 38, 40, 42, 43, 46, 47, 50, 61, 65, 75, 116, 122, 135, 158, 158, 167, 167, 199, 209, 214, 215, 216, 219, 220, 222, 226, 226, 230, 233, 238]}}, "density_of_states": {"bin_width_cm-1": 20, "percent_of_modes": [1, 6, 17, 11, 5, 1, 4, 5, 8, 7, 13, 21, 0]}, "mean_frequency_cm-1": 140, "mean_frequency_by_element_cm-1": {"In": 122, "As": 177, "Se": 134}, "debye_temperature_of_the_mean_frequency_K": 269, "widest_gap_cm-1": 0, "zero_point_energy_meV_per_atom": 26.0, "vibrational_free_energy_meV_per_atom": {"50 K": 25, "100 K": 18, "200 K": -7, "298 K": -43, "600 K": -199, "1000 K": -464}, "vibrational_entropy_J_per_K_mol_atoms": {"50 K": 7.3, "100 K": 16.8, "200 K": 30.9, "298 K": 40.2, "600 K": 57.2, "1000 K": 69.8}, "isochoric_heat_capacity_J_per_K_mol_atoms": {"50 K": 10.0, "100 K": 17.5, "200 K": 22.5, "298 K": 23.8, "600 K": 24.6, "1000 K": 24.8}, "isochoric_specific_heat_at_298_K_J_per_g_K": 0.253, "mean_on_site_force_constant_N_per_m": {"In": 136, "As": 159, "Se": 105}, "rms_displacement_along_one_axis_at_298_K_Å": {"In": 0.125, "As": 0.115, "Se": 0.137}, "rms_displacement_along_one_axis_at_0_K_Å": {"In": 0.043, "As": 0.044, "Se": 0.049}, "rms_displacement_by_axis_at_298_K_Å": {"In": {"a": 0.125, "b": 0.12, "c": 0.13}, "As": {"a": 0.114, "b": 0.113, "c": 0.119}, "Se": {"a": 0.16, "b": 0.121, "c": 0.128}}}, "ground_state": {"method": "r²SCAN+rVV10", "program": "dft", "energy_above_hull_meV_per_atom": 15, "magnetic_order": "none"}, "notes_on_the_results": {"notes": ["For the interpolation, each force constant, apart from the dipoles' part, which is summed by Ewald's method, is shared among its pair's periodic images, with weights that fall as the seventh power of their distance, and the shares are then adjusted to meet Born and Huang's conditions of rotational invariance and zero stress. That leaves the modes at the superlattice's own wavevectors as they were calculated.", "The zone's boundary is listed only where a wave doubles the cell. The softest mode there has 61% of its kinetic energy on In, 26% on As and 13% on Se, and moves the atoms mostly along a.", "The spectrum has no gap wider than 6 cm⁻¹.", "The dispersion's lines are in the reciprocal axes of the conventional cell, and run from Γ up to the wave that doubles the primitive cell. A point with * is interpolated, which is least sure for the lowest branches, and can make a real mode imaginary, or an imaginary one real. At ζ = 0 the longitudinal modes have their shift for that direction. On a superlattice under 10 Å across, a low mode with * can be off by half or more, as one was in our test of HfVGe.", "The remaining notes are on the crystal's structure and ground state.", "In r²SCAN+rVV10, a gap as narrow as this crystal's is often half the real one, or less."]}, "run_times": {"this_property": ["r²SCAN+rVV10 single point, 52 runs: from 18 s (11 atoms, 192 k-points) to 3.0 min (22 atoms, 96 k-points) on 16 vCPUs, summing to 50 min.", "r²SCAN+rVV10 single point, 35 runs: from 56 s (11 atoms, 192 k-points) to 7.4 min (22 atoms, 96 k-points) on 4 vCPUs, summing to 2.2 h.", "r²SCAN+rVV10 single point, 5 runs (22 atoms, 96 k-points): 4 to 5 s each on one H100 GPU, summing to 22 s.", "r²SCAN DFPT permittivity and Born charges with their ground state (11 atoms, 150 k-points, further k-points of its own for the field's response): 82 s on 16 vCPUs (AMD EPYC).", "phonopy, phonon spectrum and thermal properties from given force constants (11 atoms): 2 s on 4 vCPUs (AMD EPYC).", "phonopy, phonon spectrum and thermal properties from given force constants (11 atoms): 6 s on 1 vCPU (Intel Xeon).", "phonopy, phonon density of states from given force constants (11 atoms): 1 s on 1 vCPU (Intel Xeon).", "phonopy, phonon dispersion from given force constants (11 atoms): 1 s on 1 vCPU (Intel Xeon).", "Together these used 22 vCPU-hours and 22 s of an H100."]}}